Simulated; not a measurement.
{"formula": "C2H4BrN3", "space_group": "P2_1/c", "property": "band gap", "method": {"name": "HSE06, without phonons or spin–orbit coupling, but for the values that name the coupling", "program": "dft", "known_error": "In our tests on crystals of molecules or rare-gas atoms, HSE06's gap was 2 to 4.6 eV narrower than our G₀W₀'s and 3.8 narrower than one measured band gap, though 0.3 above one edge of absorption."}, "notes": ["HSE06's band edges were sought on its k-mesh, at points where the ground state's bands lie at or near their edges, and where its own levels pointed to a narrower gap. So a place that symmetry doesn't fix is usually taken from those bands, and is only rough.", "Coordinates of k are in the reciprocal axes of the conventional cell."], "values": {"band_gap_eV": 5.29, "gap_type": "indirect, but nearly direct", "valence_top_at": "zone-boundary point k = (0.5, 0, 0)", "conduction_bottom_at": "near k = (0.45, 0, −0.41)", "least_direct_gap_eV": 5.3, "least_direct_gap_at": "zone-boundary point k = (0.5, 0, 0)", "band_gap_with_spin_orbit_eV": 5.2}, "structure": {"cell": {"a": 4.832, "b": 10.167, "c": 9.741, "beta": 104.56}, "sites": [["C", "4e", 0.0112, 0.176, 0.117], ["C", "4e", 0.1647, 0.6485, -0.0022], ["H", "4e", 0.0615, 0.0971, 0.1928], ["H", "4e", 0.2633, 0.1377, 0.9712], ["H", "4e", 0.2862, 0.7042, 0.8113], ["H", "4e", 0.2908, 0.5609, 0.0285], ["N", "4e", 0.0161, 0.1946, 0.4345], ["N", "4e", 0.1233, 0.196, 0.0087], ["N", "4e", 0.1737, 0.7261, 0.8857], ["Br", "4e", 0.4647, 0.063, 0.7955]], "relaxed_in": "r²SCAN+rVV10", "starting_structure": "a measured one from the Crystallography Open Database"}, "ground_state": {"method": "r²SCAN+rVV10", "program": "dft", "energy_above_hull_meV_per_atom": 216, "band_gap_eV": 4.32, "magnetic_order": "none"}, "notes_on_the_results": {"notes": ["At their nearest, the two edges' k-points lie 0.29 Å⁻¹ apart.", "The gap with spin–orbit coupling is HSE06's, less the 0.09 eV that the coupling takes from the gap in r²SCAN on this structure.", "The remaining notes are on the crystal's structure and ground state.", "Its volume ends 5% smaller than in the measured structure from which it began. The calculation leaves out thermal and zero-point expansion."]}, "run_times": {"this_property": ["HSE06 single point with band energies (40 atoms, 12 k-points, bands at 9 k-points): 22 s on 16 vCPUs (AMD EPYC).", "r²SCAN single point (40 atoms, 24 k-points): 13 s on 4 vCPUs (AMD EPYC).", "r²SCAN single point (40 atoms, 84 k-points): 12 s on 16 vCPUs (AMD EPYC).", "r²SCAN single point with band energies, 3 runs (40 atoms, 24 k-points): from 10 s (bands at 45 k-points) to 16 s (bands at 73 k-points) on 16 vCPUs (AMD EPYC), summing to 38 s.", "r²SCAN+SOC single point with band energies (40 atoms, 24 k-points, with a search for the band edges over many further k-points): 25 s on 16 vCPUs (AMD EPYC).", "Together these used 27 vCPU-minutes.", "Of these, the runs added for a study of the band edges with spin–orbit coupling (methods run: r²SCAN, r²SCAN+SOC) used 21 vCPU-minutes.", "A calculation may also rest on runs that weren't added for it."]}}